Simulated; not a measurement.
{"formula": "KZnP", "space_group": "P-6m2", "property": "band gap", "method": {"name": "HSE06, without phonons or spin–orbit coupling, but for the values that name the coupling", "program": "dft", "known_error": "In our tests on 150 semiconductors to which it gave 1 to 4 eV, HSE06 missed the measured gap by 0.3 eV on average, and was up to about 1 eV too narrow in ionic ones."}, "values": {"band_gap_eV": 1.65, "gap_type": "indirect", "valence_top_at": "A", "conduction_bottom_at": "Γ", "least_direct_gap_eV": 1.75, "least_direct_gap_at": "Γ", "band_gap_with_spin_orbit_eV": 1.64}, "structure": {"cell": {"a": 4.04, "c": 5.06}, "sites": [["K", "1a", 0, 0, 0], ["Zn", "1d", "1/3", "2/3", 0.5], ["P", "1f", "2/3", "1/3", 0.5]], "relaxed_in": "r²SCAN+rVV10", "starting_structure": "a calculated one from the Alexandria database"}, "ground_state": {"method": "r²SCAN+rVV10", "program": "dft", "energy_above_hull_meV_per_atom": 8, "band_gap_eV": 1.16, "magnetic_order": "none"}, "notes_on_the_results": {"notes": ["The gap with spin–orbit coupling is HSE06's, less the 0.01 eV that the coupling takes from the gap in r²SCAN on this structure.", "The remaining notes are on the crystal's structure and ground state.", "The crystal lies 8 meV per atom above another structure of this formula, a measured one (COD 7221374) in space group P6_3/mmc."]}, "run_times": {"this_property": ["HSE06 single point with band energies (3 atoms, 294 k-points, bands at 3 k-points): 11 s on 16 vCPUs (Intel Xeon).", "r²SCAN single point, 2 runs (3 atoms): 7 s (648 k-points) and 9 s (180 k-points) on 4 vCPUs (Intel Xeon).", "r²SCAN single point with band energies, 2 runs (3 atoms, 180 k-points): 5 s (bands at 11 k-points) and 8 s (bands at 79 k-points) on 4 vCPUs (Intel Xeon).", "r²SCAN+SOC single point with band energies (3 atoms, 180 k-points, with a search for the band edges over many further k-points): 18 s on 4 vCPUs (Intel Xeon).", "Together these used 6.1 vCPU-minutes.", "Of these, the runs added for a study of the band edges with spin–orbit coupling (methods run: r²SCAN, r²SCAN+SOC) used 3.1 vCPU-minutes.", "A calculation may also rest on runs that weren't added for it."]}}